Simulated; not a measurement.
{"material": "amorphous SiO₂/largely crystalline HfO₂ with an oxide layer of 50% Dy and 50% In, at 3.6×10¹⁴ cations/cm²", "family": "thinner and thicker dipole layers between amorphous silica and largely crystalline hafnia", "design": {"dopant": "Dy", "codopant": "In", "share": 50, "cations": 4}, "added_cations_1e14_per_cm2": {"Dy": 1.81, "In": 1.81}, "method": "Learned potentials made this structure. NEP89 quenched the two films, and PET-MAD relaxed them, and then, with every mass set to 25 u, melted the middle of the stack at 5000 K, held it at 3200 K for 4.5 ps, cooled it to 1400 K in 9 ps and then to 100 K, and relaxed it. r²SCAN in our DFT code at 500 eV (PAW, Γ point, dipole correction) then relaxed it for up to 12 steps, towards 0.12 eV/Å. Atoms tagged 0 stayed where the potentials put them, and those tagged 2 moved as one body. The undoped stacks' and crystalline oxides' values were calculated beforehand in our DFT code, with the same PAW files. A threshold shift is the vacuum step of a blank, which is the same stack with a layer of HfO₂, less this stack's. The learned potential is poor for open 4f shells, so it melted Y in place of Dy, and only the DFT relaxation tells the two apart. There Dy is trivalent, with its 4f electrons held in the core, so their levels are left out of the gap. The blank's layer has as many cations as this one. What HSE06 adds to the blank is taken from a blank with eight. No cell was tested for whether bonds still join the silica to the hafnia.", "check_against_measurements": "At this dose the method failed its check. With La, Al and Y, mean shifts from the blank were 0.165 V off, where predicting no shift gives 0.166, though the three came out in the measured order. From the stack with no layer, which wasn't the check's zero, they were 0.05 V off. The measured values were interpolated or scaled from other doses, and the other elements and quantities are unchecked at this one. Measured with Dy alone, in other stacks: about −0.25 V from a 1 nm cap, of which an unknown share reached the interface (Van Elshocht et al., Journal of Vacuum Science and Technology B 27, 209, 2009). No measured shift was compared for In.", "limits": "There is no silicon channel, gate metal or fixed charge, and the layer was put at the interface by hand. The potentials have no explicit long-range electrostatics. PET-MAD's energies favour large dipoles more than r²SCAN's do, so it probably exaggerates differences between layers. The slab's free faces can set its gap. The melt's height is fixed by an assumed volume for each oxide, which the added thickness mostly repeats.", "note": "This is one small glass. Its step scatters from glass to glass by 0.6 to 1.2 V, depending on the layer, so only the mean of many is a prediction. A state's shares are as our DFT code divides it among the atoms, and another division would give other shares.", "caution": "Some of these results are doubtful; see the notes after them.", "zero_of_the_shifts": "The blank only adds HfO₂ to HfO₂, which should shift nothing, yet its vacuum step lies 0.21 ± 0.05 V from that of the stack with no layer, for an unknown cause. So the zero of these shifts is unsure by about that much, and those from the blank were mostly more negative than the measured ones. This layer's mean shift is negative from the blank and positive from the stack with no layer, so the calculation doesn't show which way it moves a threshold.", "threshold_shift_of_all_cells_V": {"mean": -0.118, "standard_error": 0.064, "cells": 128, "mean_from_the_stack_with_no_layer": 0.095}, "r2SCAN": {"vacuum_step_hafnia_less_silica_eV": -0.467, "slab_gap_eV": 3.439, "highest_filled_state_shares": {"O": 0.95, "Si": 0.0, "Hf": 0.05, "In": 0.0, "Dy": 0.0}, "lowest_empty_state_shares": {"O": 0.51, "Si": 0.01, "Hf": 0.14, "In": 0.32, "Dy": 0.01}, "threshold_shift_V": 0.176, "largest_force_left_eV_per_angstrom": 0.086, "dopants": {"Dy": {"effective_coordination_number": 3.85, "oxygen_bond_angstrom": 2.216, "share_of_its_oxygens_on_Si": 0.56, "share_of_its_oxygens_on_Hf": 0.56}, "In": {"effective_coordination_number": 4.78, "oxygen_bond_angstrom": 2.111, "share_of_its_oxygens_on_Si": 0.1, "share_of_its_oxygens_on_Hf": 0.9}}, "Si_O_Si_bridges": 43, "oxygens_on_one_Si": 10, "O_O_bonds": 0}, "structure_from_the_learned_potentials": {"cell_angstrom": [10.5, 10.5, 28.0], "elements": "O O O O Si O O Si O Si O Si O O O O O Si Si O O Si Si Si O Si O O O Si O O O Si Si O O O Si O Si O O Si O Si O O Si O O O O O Si O O O O O O Si O Si Si O O O Si O O Si O O Hf O O O O O Hf O Hf Hf O O O Hf Hf O Hf Hf O O Hf Hf O O O O O O O O O Hf O O Hf Hf O O O O O O O Hf O O O Hf Hf Hf O Hf Hf O O O Hf O O O Hf O O O Hf O Hf O Hf O O In In O O Dy O O O Dy", "tags": "1110101011001110101010100111111101010000011100000000000110011100111100011122121222121121222221111111221212212122121121211121112222122112211121221111111111", "positions_angstrom": [[0.706, 7.05, 15.25], [6.936, 8.003, 9.569], [9.451, 4.121, 11.209], [5.884, 2.443, 5.769], [9.793, 2.524, 10.952], [0.564, 1.267, 5.684], [6.642, 9.672, 12.82], [8.22, 1.629, 8.569], [8.792, 6.176, 9.797], [3.301, 5.992, 10.348], [4.979, 0.571, 7.535], [3.121, 4.092, 7.952], [2.734, 1.331, 14.993], [2.335, 9.314, 10.095], [9.593, 9.064, 12.643], [8.508, 2.124, 5.53], [4.569, 0.911, 12.275], [9.2, 8.319, 6.146], [1.432, 8.208, 9.303], [8.0, 7.351, 5.54], [5.7, 1.147, 9.982], [5.835, 0.018, 8.788], [5.083, 9.961, 12.865], [1.862, 1.843, 9.046], [3.276, 1.653, 5.9], [5.315, 7.673, 9.103], [8.52, 1.973, 10.111], [3.391, 4.726, 9.393], [10.137, 6.476, 12.046], [10.472, 8.103, 11.772], [7.598, 5.982, 12.248], [10.495, 8.347, 10.136], [7.012, 6.582, 7.817], [7.261, 5.966, 13.897], [3.934, 6.487, 6.439], [2.0, 6.774, 9.815], [9.583, 1.3, 7.766], [5.411, 6.386, 5.745], [4.66, 1.943, 6.719], [0.157, 7.94, 5.497], [6.974, 6.236, 6.216], [9.919, 1.963, 12.479], [3.163, 1.698, 10.009], [8.893, 5.631, 11.325], [1.915, 0.639, 7.955], [9.534, 1.0, 6.162], [1.792, 3.168, 8.084], [2.84, 7.321, 5.58], [8.152, 7.243, 8.778], [7.395, 0.229, 8.381], [2.162, 9.77, 5.694], [4.149, 7.168, 7.881], [7.429, 4.682, 5.898], [3.195, 5.057, 6.664], [1.643, 8.293, 6.077], [4.713, 3.306, 11.497], [4.706, 6.797, 10.318], [9.048, 9.944, 5.895], [7.467, 2.858, 7.811], [1.56, 8.019, 12.278], [3.087, 5.455, 11.895], [4.528, 1.771, 10.901], [4.41, 3.12, 7.808], [1.981, 0.748, 6.309], [3.558, 3.945, 12.457], [0.596, 2.065, 10.079], [4.954, 9.238, 9.141], [2.246, 3.033, 12.291], [7.337, 3.072, 6.203], [9.196, 7.953, 7.749], [1.437, 8.235, 7.674], [2.529, 9.259, 11.723], [1.886, 0.045, 12.433], [0.25, 8.552, 18.678], [2.274, 0.468, 22.075], [0.522, 6.866, 22.499], [7.28, 0.368, 18.173], [2.278, 9.714, 20.491], [4.545, 0.247, 17.287], [5.775, 9.722, 20.487], [9.273, 0.469, 22.073], [5.774, 7.195, 20.688], [5.661, 9.436, 18.335], [5.774, 0.472, 22.072], [9.16, 3.266, 16.474], [8.938, 9.056, 16.457], [5.774, 1.945, 20.682], [7.652, 1.892, 16.99], [7.525, 8.308, 20.971], [7.525, 4.426, 22.444], [5.774, 5.721, 22.076], [0.526, 3.054, 20.973], [4.026, 4.425, 22.448], [0.581, 3.37, 18.82], [4.861, 6.708, 16.133], [1.376, 1.661, 13.371], [4.074, 4.991, 16.956], [9.418, 6.26, 17.464], [0.049, 1.348, 14.916], [1.538, 10.032, 16.703], [0.524, 4.424, 22.444], [9.275, 7.19, 20.678], [9.723, 1.064, 17.731], [7.527, 6.868, 22.498], [7.581, 8.355, 18.746], [7.525, 3.058, 20.97], [2.274, 7.187, 20.685], [5.83, 2.878, 16.71], [4.023, 8.306, 20.975], [2.328, 4.34, 18.367], [7.525, 9.676, 22.446], [0.523, 9.674, 22.442], [7.533, 3.352, 18.691], [2.274, 1.937, 20.683], [2.161, 2.999, 16.836], [4.22, 8.284, 18.879], [4.022, 6.867, 22.503], [5.719, 4.254, 18.257], [9.276, 1.94, 20.683], [1.728, 6.115, 17.93], [4.046, 3.355, 18.914], [0.871, 1.425, 16.681], [4.024, 3.058, 20.973], [1.199, 7.732, 17.011], [3.197, 7.93, 16.144], [9.158, 9.765, 18.387], [2.274, 5.718, 22.076], [5.774, 4.473, 20.489], [4.024, 1.617, 22.499], [4.026, 9.675, 22.448], [9.156, 3.02, 14.474], [7.523, 1.619, 22.497], [9.272, 9.718, 20.488], [4.638, 9.872, 14.402], [3.453, 10.004, 15.912], [9.275, 4.467, 20.487], [0.524, 1.615, 22.502], [5.992, 8.333, 16.574], [7.94, 7.33, 16.832], [4.057, 8.922, 12.079], [9.274, 5.72, 22.07], [6.456, 5.893, 17.324], [0.525, 8.303, 20.97], [2.277, 4.466, 20.492], [7.901, 1.325, 15.08], [9.391, 4.443, 18.293], [3.953, 3.029, 15.735], [7.84, 4.493, 14.27], [3.74, 4.207, 14.04], [8.249, 9.595, 14.214], [5.712, 6.191, 14.404], [0.384, 3.94, 14.144], [8.018, 7.194, 14.706], [1.233, 5.826, 13.686]]}, "structure_after_r2SCAN": {"cell_angstrom": [10.5, 10.5, 28.0], "elements": "O O O O Si O O Si O Si O Si O O O O O Si Si O O Si Si Si O Si O O O Si O O O Si Si O O O Si O Si O O Si O Si O O Si O O O O O Si O O O O O O Si O Si Si O O O Si O O Si O O Hf O O O O O Hf O Hf Hf O O O Hf Hf O Hf Hf O O Hf Hf O O O O O O O O O Hf O O Hf Hf O O O O O O O Hf O O O Hf Hf Hf O Hf Hf O O O Hf O O O Hf O O O Hf O Hf O Hf O O In In O O Dy O O O Dy", "tags": "1110101011001110101010100111111101010000011100000000000110011100111100011122121222121121222221111111221212212122121121211121112222122112211121221111111111", "positions_angstrom": [[0.806, 6.879, 15.071], [6.949, 7.971, 9.594], [9.596, 4.063, 11.091], [5.884, 2.443, 5.769], [9.814, 2.451, 10.904], [0.564, 1.267, 5.684], [6.633, 9.516, 12.341], [8.22, 1.629, 8.569], [8.84, 6.114, 9.69], [3.292, 6.016, 10.296], [4.979, 0.571, 7.535], [3.121, 4.092, 7.952], [2.997, 1.169, 14.63], [2.38, 9.245, 10.069], [9.49, 8.954, 12.599], [8.508, 2.124, 5.53], [4.57, 0.866, 12.188], [9.2, 8.319, 6.146], [1.418, 8.188, 9.294], [8.0, 7.351, 5.54], [5.719, 1.179, 9.94], [5.835, 0.018, 8.788], [5.153, 9.919, 12.718], [1.862, 1.843, 9.046], [3.276, 1.653, 5.9], [5.33, 7.668, 9.102], [8.501, 1.96, 10.105], [3.426, 4.731, 9.377], [10.127, 6.405, 11.967], [10.429, 8.046, 11.746], [7.58, 5.744, 12.041], [10.484, 8.339, 10.114], [7.012, 6.582, 7.817], [7.262, 5.658, 13.678], [3.934, 6.487, 6.439], [1.959, 6.727, 9.76], [9.583, 1.3, 7.766], [5.411, 6.386, 5.745], [4.66, 1.943, 6.719], [0.157, 7.94, 5.497], [6.974, 6.236, 6.216], [9.921, 1.844, 12.394], [3.182, 1.704, 9.967], [8.944, 5.53, 11.198], [1.915, 0.639, 7.955], [9.534, 1.0, 6.162], [1.792, 3.168, 8.084], [2.84, 7.321, 5.58], [8.152, 7.243, 8.778], [7.395, 0.229, 8.381], [2.162, 9.77, 5.694], [4.149, 7.168, 7.881], [7.429, 4.682, 5.898], [3.195, 5.057, 6.664], [1.643, 8.293, 6.077], [4.742, 3.298, 11.455], [4.685, 6.83, 10.317], [9.048, 9.944, 5.895], [7.467, 2.858, 7.811], [1.506, 8.0, 12.246], [3.091, 5.478, 11.832], [4.54, 1.771, 10.853], [4.41, 3.12, 7.808], [1.981, 0.748, 6.309], [3.538, 3.949, 12.33], [0.589, 1.974, 10.033], [4.979, 9.231, 9.138], [2.215, 3.076, 12.097], [7.337, 3.072, 6.203], [9.196, 7.953, 7.749], [1.437, 8.235, 7.674], [2.465, 9.239, 11.707], [1.789, 0.063, 12.274], [0.392, 8.22, 18.357], [2.404, 0.034, 21.729], [0.652, 6.433, 22.153], [7.358, -0.022, 17.887], [2.408, 9.281, 20.145], [4.623, -0.072, 17.13], [5.905, 9.288, 20.141], [9.403, 0.036, 21.727], [5.904, 6.761, 20.342], [5.79, 9.054, 18.017], [5.904, 0.038, 21.726], [9.213, 2.94, 16.251], [9.022, 8.721, 16.176], [5.904, 1.511, 20.336], [7.731, 1.531, 16.754], [7.655, 7.875, 20.625], [7.655, 3.993, 22.098], [5.904, 5.288, 21.73], [0.656, 2.621, 20.627], [4.156, 3.992, 22.102], [0.744, 2.906, 18.42], [4.941, 6.495, 15.966], [1.469, 1.678, 13.303], [4.201, 4.721, 16.739], [9.514, 5.848, 17.177], [0.214, 1.235, 14.817], [1.723, 9.95, 16.514], [0.654, 3.991, 22.098], [9.405, 6.756, 20.332], [9.726, 0.751, 17.514], [7.657, 6.435, 22.152], [7.709, 7.968, 18.444], [7.655, 2.625, 20.624], [2.404, 6.754, 20.339], [5.965, 2.592, 16.396], [4.153, 7.873, 20.629], [2.485, 4.06, 18.03], [7.655, 9.243, 22.1], [0.653, 9.24, 22.096], [7.626, 2.964, 18.406], [2.404, 1.504, 20.337], [2.279, 2.811, 16.461], [4.393, 7.762, 18.446], [4.152, 6.434, 22.157], [5.845, 3.942, 17.967], [9.406, 1.507, 20.338], [1.9, 5.851, 17.583], [4.164, 2.991, 18.566], [0.917, 1.282, 16.63], [4.154, 2.624, 20.627], [1.463, 7.55, 16.753], [3.361, 7.819, 15.772], [9.254, 9.399, 18.064], [2.404, 5.284, 21.73], [5.904, 4.039, 20.143], [4.154, 1.184, 22.153], [4.156, 9.242, 22.102], [9.174, 2.737, 14.258], [7.653, 1.185, 22.151], [9.402, 9.284, 20.142], [5.126, 9.915, 14.334], [3.611, 9.893, 15.628], [9.405, 4.033, 20.141], [0.654, 1.182, 22.156], [6.194, 8.059, 16.228], [8.094, 6.957, 16.545], [3.946, 8.901, 12.219], [9.404, 5.287, 21.724], [6.554, 5.616, 17.084], [0.655, 7.87, 20.624], [2.407, 4.033, 20.146], [7.995, 1.01, 14.828], [9.514, 4.059, 18.012], [4.114, 2.842, 15.438], [7.809, 4.169, 14.023], [3.631, 4.175, 13.922], [7.971, 9.314, 14.04], [5.737, 5.922, 14.216], [0.389, 3.741, 13.997], [8.085, 6.847, 14.445], [1.258, 5.609, 13.528]]}, "notes_on_the_results": {"known_limit": "Where our DFT code holds a lanthanide's 4f shell in the core, it uses pslibrary's PAW files with an added f projector. That projector was set by agreement with VASP, so a repeat in VASP isn't wholly independent. "}, "run_times": ["melt and quench of 2 cells with the learned potential PET-MAD, 64 runs (154 atoms): 1,740 to 5,097 s each on 4 vCPUs (AMD EPYC, Intel Xeon).", "r²SCAN relaxation in our DFT code, 128 runs (154 atoms): 79 to 1,364 s each on 16 vCPUs (AMD EPYC, Intel Xeon).", "HSE06 single point in our DFT code, 4 runs (154 atoms): 399 to 471 s each on 16 vCPUs (AMD EPYC)."]}